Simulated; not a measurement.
{"formula": "Sr2YCr3O8", "space_group": "P4/mmm", "property": "magnetic moments under pressure", "method": {"name": "r²SCAN+U (U = 1 eV on Cr), from cells of slightly less and more volume with the shape and atoms relaxed, at 0 K", "program": "dft", "known_error": "In our tests of r²SCAN on three strongly magnetic metals, the net moment's fall with pressure was within 12% of the measured one in two of them, but three times too small in YFe₂, and in 29 crystals whose d ln m/d ln V was 1 or more, another meta-GGA found no magnetic order in half, and typically differed by a factor of two in the rest."}, "notes": ["The remaining notes are on the crystal's structure and ground state.", "r²SCAN+U can choose the wrong magnetic order, or give one to a crystal that really has none."], "caution": "The crystal's structure or ground state is in some doubt; see the notes after the results.", "values": {"log_moment_slope_with_log_volume": 0.2, "hydrostatic_bulk_modulus_GPa": 147}, "structure": {"cell": {"a": 3.861, "c": 11.378}, "sites": [["Sr", "2g", 0, 0, 0.3451], ["Y", "1a", 0, 0, 0], ["Cr", "1d", 0.5, 0.5, 0.5], ["Cr", "2h", 0.5, 0.5, 0.161], ["O", "2e", 0, 0.5, 0.5], ["O", "2h", 0.5, 0.5, 0.3234], ["O", "4i", 0, 0.5, 0.124]], "relaxed_in": "r²SCAN+U (U = 1 eV on Cr)", "starting_structure": "a guess, made by putting other elements into a known structure and scaling its cell"}, "ground_state": {"method": "r²SCAN+U", "program": "dft", "energy_above_hull_meV_per_atom": 90, "magnetic_order": "ferrimagnetic", "kind_of_order_is_decided_in_this_method": false}, "notes_on_the_results": {"notes": ["With 2% less and more volume (steps of 0.02 in ln V), and the shape and atoms relaxed, in the same magnetic order, the pressure changes by +3.03 and −2.85 GPa, which is a bulk modulus of 147 GPa. Each 1% of volume changes a by 0.25% and c by 0.49%.", "The integral of the spin density's size, which is 0.65 μB per atom, changes by −0.41% when squeezed and by +0.41% when stretched, so d ln m/d ln V is 0.20. The net moment changes by +0.072 and −0.049 μB per formula unit.", "The remaining notes are on the crystal's structure and ground state.", "The magnetic order is undecided, since the lowest states are too close to rank with confidence.", "The crystal comes out as a metal with its U, which suits insulators: a U favours moments, and an order of charges or orbitals that would open a gap can be missed."]}, "run_times": {"this_property": ["r²SCAN+U relaxation in a fixed cell, 5 runs (14 atoms, 486 k-points, spin-polarised): from 23 s (3 steps) to 33 s (4 steps) on 16 vCPUs (AMD EPYC), summing to 2.2 min."]}}